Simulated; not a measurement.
{"conductor": "Mo (bcc)", "grain_boundary": "asymmetric 52.2° boundary (3 -4 0)/(2 -11 10) (Σ75)", "guest": "O", "series": ["One O atom in each repeat of the asymmetric 52.2° boundary (3 -4 0)/(2 -11 10) (Σ75) of Mo (bcc)"], "method_of_the_energies": "Plane-wave PAW DFT in our DFT code, at 0 K, without vibrations or spin–orbit coupling. The periodic cell has 296 atoms, and two boundaries about 16 Å apart, which an inversion makes alike. r²SCAN relaxed its atoms (to 0.015 eV/Å, on a coarser mesh, and without the program's test for saddles) and its third vector. The energies are single points on a mesh of 14 k-points in the whole zone, in a single layer along the normal, with a Gaussian smearing of 0.15 eV extrapolated to none, and with the search for lower electronic states on. Those in PBEsol and RPBE are on r²SCAN's structures, scaled evenly to each method's own bulk volume. The plane waves fade out smoothly around 540 eV in r²SCAN, 510 eV in PBEsol and 510 eV in RPBE. The segregation energy is the cost of moving the guest to the boundary from the perfect crystal, so a negative one favours the boundary. In the perfect crystal the guest has the lowest of 3 forms that r²SCAN relaxed, in holes that a learned potential proposed or in an atom's place. That cell is fixed, and has 144 sites and 64 k-points. Any of the host's atoms that are gained or lost count at the bulk's energy. The clean boundary has the same cutoffs and k-points.", "method_of_the_resistance": "Landauer transmission at zero bias between two semi-infinite perfect crystals, from plane-wave PAW DFT in our DFT code, in r²SCAN, PBEsol and LAK (the meta-GGA of Lebeda, Aschebrock and Kümmel), all on one structure. The junction's potential comes from a slab of 437 atoms, with about 15 Å or more of each crystal, k-points that span 38 Å or more, a Gaussian smearing of 0.1 eV and no search for lower electronic states. Each crystal's potential comes from a bulk run of its own. The plane waves fade out smoothly around 540 eV in r²SCAN, 510 eV in PBEsol and 570 eV in LAK. The conductance per area, G, is averaged over the electrons' energies at 300 K, with the atoms at rest, and is summed over 32 inequivalent k-points in r²SCAN, on a fixed mesh of 10×6. With G₁ and G₂ the perfect crystals' ballistic conductances, the specific resistance is 1/G − (1/G₁ + 1/G₂)/2, a formula that takes the arriving electrons' directions to be randomised. 1 fΩ m² is 10⁻¹⁵ Ω m². The junction is one boundary of the periodic cell, cut midway to the next on each side, and not relaxed again. The program's second, refined self-consistent run was left out.", "structure_found_by": "The clean boundary is the lowest that r²SCAN relaxed after a search on learned potentials. The learned potential PET-MAD relaxed one O atom in each of 250 of the boundary's holes, which gave 142 unlike sites that lie within 4 Å of its plane and beside a disturbed atom. This series takes that potential's three lowest, and others spread evenly over its ranks. This one was number 104 from the lowest, and r²SCAN relaxed it, with no annealing. The guests repeat with the cell.", "tests": "For three lone O and C atoms at such boundaries in Ru and Cu, finer meshes at the boundary changed the segregation energy by at most 0.025 eV (2.5%). A finer sum over k-points, with 15 Å of each crystal in place of 11, changed the added resistance by at most 3% of itself. Thicker grains weren't tested with a guest. Without one, grains about 1.7 times as thick changed the resistance by 7% in MoSi2, by 4% in Cu and by under 2% in seven other conductors. On 15 ordered grain boundaries in 11 conductors, 25 Å of each crystal in the slab changed the resistance by at most 0.5%. As a second code, SIESTA with TBtrans repeated 21 of our smaller general boundaries and faults in PBEsol, on the same structures and by the same formula. Of those, 9 had guests, and all were drawn at random. Our DFT code's whole resistance differed from SIESTA's by a median 0.9%, and by at most 19%.", "lab_check": "We found no usable measurement of what a known amount of an impurity adds to a boundary's resistance. On elemental metals' clean boundaries this method missed its lab check, as in earlier studies, since real polycrystals resisted up to several times as much. These energies haven't been compared with measurements.", "geometry": {"chosen": "At random, from the boundaries with unlike planes on the two sides that fit a small periodic cell, are turned by over 15° and lie over 10° from a symmetric one, leaving out those near Σ3 to Σ11. It stands for a general boundary, but isn't a draw from a real film's.", "lower grain": {"plane": "(3 -4 0)", "along_x": "[0 0 -1]"}, "upper grain": {"plane": "(2 -11 10)", "along_x": "[-1 -2 -2]"}, "disorientation_deg": 52.2, "that_smallest_equivalent_rotation's_axis_from_the_boundary's_normal_deg": 90, "sigma": 75, "largest_strain_of_either_grain_in_the_plane_percent": 0.0, "r²SCAN_lattice_constants_A": [3.151, 3.151, 3.151]}, "guests_per_nm2": 0.67, "segregation_energy_eV": {"r²SCAN": -0.95, "PBEsol": -0.95, "RPBE": -0.92}, "resistance": {"r²SCAN": {"specific_resistance_fOhm_m2": 0.994, "conductance_per_fOhm_m2": 0.5426, "perfect_crystal's_ballistic_conductance_per_fOhm_m2": {"lower grain": 1.19, "upper grain": 1.17}, "percent_of_channels_reflected": {"lower grain": 54.3, "upper grain": 53.6}, "percent_that_must_reflect_for_want_of_a_channel_at_the_same_wavevector_of_this_cell": {"lower grain": 6.0, "upper grain": 4.0}, "change_in_the_resistance_on_every_other_k_point_percent": -0.2}, "PBEsol": {"specific_resistance_fOhm_m2": 0.946, "conductance_per_fOhm_m2": 0.5654, "perfect_crystal's_ballistic_conductance_per_fOhm_m2": {"lower grain": 1.22, "upper grain": 1.21}, "percent_of_channels_reflected": {"lower grain": 53.8, "upper grain": 53.2}, "percent_that_must_reflect_for_want_of_a_channel_at_the_same_wavevector_of_this_cell": {"lower grain": 5.0, "upper grain": 4.0}, "change_in_the_resistance_on_every_other_k_point_percent": -0.1}, "LAK": {"specific_resistance_fOhm_m2": 1.06, "conductance_per_fOhm_m2": 0.5166, "perfect_crystal's_ballistic_conductance_per_fOhm_m2": {"lower grain": 1.15, "upper grain": 1.13}, "percent_of_channels_reflected": {"lower grain": 54.9, "upper grain": 54.2}, "percent_that_must_reflect_for_want_of_a_channel_at_the_same_wavevector_of_this_cell": {"lower grain": 6.0, "upper grain": 4.0}, "change_in_the_resistance_on_every_other_k_point_percent": -0.1}}, "its_range_across_methods_as_percent_of_their_mean": 11.0, "resistivity_that_one_such_boundary_across_a_line_every_10_nm_would_add_uOhm_cm": {"r²SCAN": 9.94, "PBEsol": 9.46, "LAK": 10.6}, "the_clean_boundary": {"r²SCAN_energy_J_m2": 2.03, "specific_resistance_fOhm_m2": {"r²SCAN": 0.945, "PBEsol": 0.906, "LAK": 0.999}}, "added_resistance": {"fOhm_m2": {"r²SCAN": 0.049, "PBEsol": 0.04, "LAK": 0.057}, "as_percent_of_the_clean": {"r²SCAN": 5.2, "PBEsol": 4.4, "LAK": 5.7}, "agreement": "Every method has the resistance rise.", "fOhm_m2_on_every_other_k_point": {"r²SCAN": 0.05, "PBEsol": 0.04, "LAK": 0.058}}, "the_boundary": {"about": "In r²SCAN, against the perfect crystal with as many atoms. An atom is disturbed if its dozen or so nearest neighbours lie, as a root mean square, over 0.27 Å from their places on either side. Those counts, the distances and the holes are of the host's atoms alone. A guest's neighbours reach to 1.25 times its shortest bond to another element, allowing for the atoms' sizes.", "guests": [{"height_over_the_boundary's_plane_A": -1.0, "neighbours_A": [["Mo", 1.99], ["Mo", 2.03], ["Mo", 2.03], ["Mo", 2.1], ["Mo", 2.26]], "Voronoi_volume_A3": 10.5, "Bader_charge_e": -1.25}], "the_guest_in_the_bulk": {"sort": "an added atom", "neighbours_A": [["Mo", 1.94], ["Mo", 1.94], ["Mo", 2.12], ["Mo", 2.2], ["Mo", 2.28], ["Mo", 2.42]], "Voronoi_volume_A3": 9.8, "Bader_charge_e": -1.28}, "farthest_that_a_host_atom_moved_A": 0.37, "with_the_guests": {"repeat's_area_A2": 148.9, "excess_volume_A3_per_A2": 0.27, "disturbed_atoms_per_nm2": 32.2, "thickness_of_their_layer_A": 5.4, "change_in_pairs_within_3.8_A_per_nm2": {"Mo–Mo": -7.4}, "shortest_distances_A": {"Mo–Mo": {"here": 2.39, "in_the_bulk": 2.73}}, "roomiest_hole's_distance_to_its_atoms_A": {"here": 2.25, "in_the_bulk": 1.76}}, "clean": {"repeat's_area_A2": 148.9, "excess_volume_A3_per_A2": 0.23, "disturbed_atoms_per_nm2": 31.6, "thickness_of_their_layer_A": 5.2, "change_in_pairs_within_3.8_A_per_nm2": {"Mo–Mo": -7.4}, "shortest_distances_A": {"Mo–Mo": {"here": 2.39, "in_the_bulk": 2.73}}, "roomiest_hole's_distance_to_its_atoms_A": {"here": 2.23, "in_the_bulk": 1.76}}}, "structure": {"repeat_in_the_plane_A": [[9.4523, 0.0, 0.0], [-3.1508, 15.7539, 0.0]], "lower_crystal": {"fills_the_heights_below_A": -0.158, "vectors_A": [[-3.1508, 0.0, 0.0], [0.0, -15.7539, 0.0], [1.5754, -2.2055, 0.3151]], "atoms_A": [["Mo", 4.726, 7.877, 0.0]]}, "atoms_between_A": [["Mo", 4.728, 7.88, -0.007], ["Mo", -1.575, 7.877, 0.0], ["Mo", 1.574, 7.874, 0.007], ["Mo", 3.175, 5.68, 0.305], ["Mo", 6.325, 5.671, 0.31], ["Mo", 0.024, 5.671, 0.318], ["Mo", 1.61, 3.472, 0.608], ["Mo", 4.76, 3.472, 0.611], ["Mo", 7.908, 3.464, 0.627], ["Mo", 3.166, 1.257, 0.918], ["Mo", 6.312, 1.253, 0.929], ["Mo", 0.013, 1.254, 0.933], ["Mo", -1.59, 14.806, 1.267], ["Mo", 4.706, 14.803, 1.271], ["Mo", 1.554, 14.804, 1.281], ["Mo", 6.262, 12.615, 1.582], ["Mo", -0.038, 12.619, 1.59], ["Mo", 3.108, 12.602, 1.596], ["Mo", -1.614, 10.404, 1.888], ["Mo", 4.69, 10.403, 1.901], ["Mo", 1.541, 10.402, 1.907], ["Mo", 0.002, 8.18, 2.204], ["Mo", 6.29, 8.181, 2.207], ["Mo", 3.151, 8.184, 2.22], ["Mo", 4.759, 6.001, 2.522], ["Mo", 1.607, 5.979, 2.538], ["Mo", 7.909, 5.975, 2.541], ["Mo", 3.201, 3.814, 2.793], ["Mo", 0.043, 3.807, 2.822], ["Mo", 6.352, 3.796, 2.825], ["Mo", 1.628, 1.562, 3.072], ["Mo", 4.757, 1.562, 3.08], ["Mo", 7.91, 1.548, 3.104], ["Mo", 6.263, 15.1, 3.497], ["Mo", 3.098, 15.073, 3.507], ["Mo", -0.033, 15.104, 3.527], ["Mo", -1.645, 12.948, 3.798], ["Mo", 4.655, 12.945, 3.808], ["Mo", 1.497, 12.967, 3.84], ["Mo", -0.071, 10.756, 4.057], ["Mo", 6.225, 10.751, 4.064], ["Mo", 3.077, 10.726, 4.093], ["Mo", -1.601, 8.478, 4.343], ["Mo", 1.604, 8.462, 4.402], ["Mo", 4.703, 8.497, 4.423], ["Mo", 3.219, 6.292, 4.79], ["Mo", 6.371, 6.272, 4.792], ["Mo", 0.064, 6.243, 4.812], ["Mo", 4.815, 4.166, 4.986], ["Mo", 1.7, 4.108, 5.033], ["Mo", 7.964, 4.113, 5.078], ["Mo", 6.37, 1.746, 5.126], ["Mo", 0.189, 1.889, 5.127], ["Mo", 3.296, 1.901, 5.171], ["Mo", -1.726, 15.409, 5.747], ["Mo", 4.553, 15.302, 5.854], ["Mo", 1.379, 15.398, 6.041], ["Mo", 6.133, 13.28, 6.108], ["Mo", 2.921, 13.228, 6.131], ["Mo", -0.212, 13.266, 6.148], ["Mo", 1.408, 11.022, 6.218], ["Mo", -1.757, 11.078, 6.219], ["Mo", 4.569, 11.101, 6.227], ["Mo", -0.079, 8.811, 6.325], ["Mo", 6.28, 8.793, 6.441], ["Mo", 3.169, 8.774, 6.632], ["O", 6.989, 2.877, 6.7], ["Mo", 4.945, 6.67, 7.168], ["Mo", 3.471, 4.33, 7.23], ["Mo", 8.46, 1.646, 7.232], ["Mo", 1.798, 6.394, 7.252], ["Mo", -1.292, 6.67, 7.275], ["Mo", 0.331, 4.2, 7.277], ["Mo", 2.03, 1.906, 7.279], ["Mo", 5.068, 2.296, 7.319], ["Mo", 6.552, 4.71, 7.464], ["Mo", 1.094, 8.802, 8.411], ["Mo", -1.598, 9.455, 8.456], ["Mo", 5.228, 10.127, 8.476], ["Mo", 2.657, 11.026, 8.487], ["Mo", -0.025, 11.67, 8.523], ["Mo", 4.214, 13.176, 8.525], ["Mo", 6.803, 12.379, 8.534], ["Mo", 1.519, 13.896, 8.61], ["Mo", -1.12, 14.664, 8.617], ["Mo", 5.707, 15.344, 8.832], ["Mo", 6.198, 0.293, 8.962], ["Mo", 3.555, 0.997, 9.216], ["Mo", 0.796, 1.891, 9.431], ["Mo", 7.624, 2.679, 9.483], ["Mo", 2.327, 4.089, 9.574], ["Mo", 4.971, 3.381, 9.615], ["Mo", -0.289, 4.89, 9.687], ["Mo", 3.954, 6.279, 9.751], ["Mo", 6.551, 5.639, 9.81], ["Mo", 1.411, 6.952, 10.128], ["Mo", -1.179, 7.72, 10.231], ["Mo", 5.643, 8.422, 10.289], ["Mo", 3.079, 9.193, 10.435], ["Mo", 0.455, 9.997, 10.615], ["Mo", 7.279, 10.703, 10.667], ["Mo", 4.66, 11.438, 10.705], ["Mo", 2.033, 12.195, 10.783], ["Mo", -0.617, 12.924, 10.832], ["Mo", 6.214, 13.648, 10.911], ["Mo", 3.574, 14.381, 10.996], ["Mo", 0.924, 15.071, 11.13], ["Mo", 1.434, 0.056, 11.271], ["Mo", 8.226, 0.802, 11.365], ["Mo", 5.596, 1.52, 11.486], ["Mo", 2.955, 2.259, 11.626], ["Mo", 0.325, 3.025, 11.739], ["Mo", 7.148, 3.746, 11.83], ["Mo", 4.514, 4.496, 11.913], ["Mo", 1.908, 5.209, 12.027], ["Mo", -0.721, 5.949, 12.165], ["Mo", 6.123, 6.684, 12.258], ["Mo", 3.521, 7.421, 12.359], ["Mo", 0.909, 8.16, 12.507], ["Mo", -1.712, 8.908, 12.608], ["Mo", 5.14, 9.639, 12.7], ["Mo", 2.541, 10.387, 12.803], ["Mo", -0.097, 11.138, 12.907], ["Mo", 6.723, 11.875, 12.988], ["Mo", 4.101, 12.599, 13.076], ["Mo", 1.467, 13.33, 13.169], ["Mo", -1.175, 14.065, 13.272], ["Mo", 5.64, 14.788, 13.37], ["Mo", 3.005, 15.515, 13.476], ["Mo", 3.524, 0.494, 13.593], ["Mo", 0.875, 1.222, 13.702], ["Mo", 7.694, 1.953, 13.807], ["Mo", 5.068, 2.69, 13.919], ["Mo", 2.446, 3.428, 14.022], ["Mo", -0.184, 4.164, 14.13], ["Mo", 6.641, 4.898, 14.239], ["Mo", 4.028, 5.638, 14.339], ["Mo", 1.418, 6.373, 14.458], ["Mo", -1.205, 7.111, 14.57], ["Mo", 5.631, 7.852, 14.673], ["Mo", 3.026, 8.593, 14.78], ["Mo", 0.406, 9.338, 14.891], ["Mo", 7.229, 10.075, 14.997], ["Mo", 4.614, 10.814, 15.098], ["Mo", 1.992, 11.55, 15.201], ["Mo", -0.639, 12.286, 15.302], ["Mo", 6.182, 13.017, 15.402], ["Mo", 3.549, 13.747, 15.502], ["Mo", 0.918, 14.477, 15.605], ["Mo", -1.721, 15.205, 15.713]], "upper_crystal": {"fills_the_heights_above_A": 15.766, "vectors_A": [[-9.4523, 0.0, 0.0], [3.1508, -15.7539, 0.0], [-2.6256, 0.7352, 0.105]], "atoms_A": [["Mo", 1.43, -0.549, 15.713]]}}, "run_times": ["relaxations of the guest in the boundary's holes, on the learned potential PET-MAD (296 atoms): 1,130 s on 32 vCPUs (AMD EPYC).", "r²SCAN relaxation of the boundary with its guest, in our DFT code (296 atoms): 33 s on one H200.", "r²SCAN single points of the grains' perfect crystals, in our DFT code, 2 runs (1 atoms): 7 to 11 s each on one H200.", "r²SCAN relaxation of the clean boundary, in our DFT code (294 atoms): 13 s on one H200.", "relaxations of the guest in the perfect crystal's holes, on the learned potential PET-MAD (145 atoms): 72 s on 32 vCPUs (AMD EPYC).", "r²SCAN relaxation of the guest in the perfect crystal, in our DFT code, 3 runs (144 to 145 atoms): 22 to 33 s each on one H200.", "r²SCAN single point of the perfect supercell, in our DFT code, 2 runs (144 atoms): 8 to 79 s each on one H200.", "r²SCAN single point of the guest in the perfect crystal, in our DFT code (145 atoms): 90 s on one H200.", "PBEsol relaxation of the bulk, in our DFT code (1 atoms): 7 s on 16 vCPUs (AMD EPYC).", "PBEsol single point of the guest in the perfect crystal, in our DFT code (145 atoms): 57 s on one H200.", "PBEsol single point of the perfect supercell, in our DFT code (144 atoms): 38 s on one H200.", "RPBE relaxation of the bulk, in our DFT code (1 atoms): 9 s on 16 vCPUs (AMD EPYC).", "RPBE single point of the guest in the perfect crystal, in our DFT code (145 atoms): 58 s on one H200.", "RPBE single point of the perfect supercell, in our DFT code (144 atoms): 38 s on one H200.", "r²SCAN single point of the bicrystal with its guests, in our DFT code (296 atoms): 167 s on one H200.", "PBEsol single point of the bicrystal with its guests, in our DFT code (296 atoms): 91 s on one H200.", "PBEsol single points of the grains' perfect crystals, in our DFT code (1 atoms): 12 s on one H200.", "RPBE single point of the bicrystal with its guests, in our DFT code (296 atoms): 93 s on one H200.", "RPBE single points of the grains' perfect crystals, in our DFT code (1 atoms): 12 s on one H200.", "r²SCAN single point of the bicrystal, in our DFT code (294 atoms): 154 s on one H200.", "PBEsol single point of the bicrystal, in our DFT code (294 atoms): 83 s on one H200.", "RPBE single point of the bicrystal, in our DFT code (294 atoms): 97 s on one H100.", "r²SCAN transmission in our DFT code, 2 runs (436 to 437 atoms): 518 to 521 s each on one H200.", "PBEsol transmission in our DFT code, 2 runs (436 to 437 atoms): 451 to 457 s each on one H200.", "LAK transmission in our DFT code, 2 runs (436 to 437 atoms): 591 to 1,070 s each on one H200.", "r²SCAN relaxation of the boundary with its guests taken out again, in our DFT code (294 atoms): 31 s on one H200."]}